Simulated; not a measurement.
{"formula": "GdScO3", "space_group": "Pnma", "property": "dielectric response", "method": {"name": "PBEsol perturbation theory, at 0 K, in its magnetic order", "program": "dft", "known_error": "In our tests of PBEsol on magnetic insulators, nearly all with a U, the electronic permittivity was typically 17% above the measured one (17 crystals, whose mean errors ran from 5 to 40%), and the static one typically 15% off, mostly too high, and at worst by about 43% (19, many measured at room temperature)."}, "notes": ["The indices and the reflectance, at normal incidence, hold well below the gap and above the vibrations, and the polarisability is by Clausius and Mossotti's relation. A single permittivity is a mean over directions, and the single index and the reflectance follow from the mean electronic permittivity. The principal indices are listed lowest first, and the birefringence is their spread.", "Tensors have x along a and y in the plane of a and b, and a Born tensor is that of the atom at its site's listed position, with a row for each direction of the field. An element's sites are numbered in the structure's order.", "The listed frequencies are harmonic, at Γ and transverse, with each degenerate set given once. Stability away from Γ wasn't calculated.", "The remaining notes are on the crystal's structure and ground state.", "The gap in r²SCAN is typically 20 to 30% too narrow, by our tests.", "r²SCAN can choose the wrong magnetic order, or give one to a crystal that really has none."], "caution": "The crystal's structure or ground state is in some doubt; see the notes after the results.", "values": {"static_permittivity": 28.1, "electronic_permittivity": 5.06, "ionic_permittivity": 23.0, "refractive_index": 2.25, "principal_refractive_indices": [2.208, 2.267, 2.272], "birefringence": 0.063, "reflectance_below_the_gap": 0.148, "electronic_polarisability_Å3_per_formula_unit": 8.44, "static_permittivity_tensor": [[24.3, 0, 0], [0, 31.7, 0], [0, 0, 28.4]], "electronic_permittivity_tensor": [[5.14, 0, 0], [0, 4.88, 0], [0, 0, 5.16]], "born_charges_e": [{"site": "Gd", "mean": 3.96, "tensor": [[4.12, 0, 0.11], [0, 3.57, 0], [0.28, 0, 4.19]]}, {"site": "Sc", "mean": 4.07, "tensor": [[4.13, -0.16, 0.15], [-0.14, 3.99, 0.14], [0.16, 0.19, 4.08]]}, {"site": "O1", "mean": -2.7, "tensor": [[-2.27, 0, -0.49], [0, -3.05, 0], [-0.47, 0, -2.78]]}, {"site": "O2", "mean": -2.66, "tensor": [[-2.99, 0.22, 0.39], [0.26, -2.25, 0.03], [0.35, 0, -2.75]]}], "infrared_active_frequencies_cm-1": [95, 107, 121, 163, 184, 190, 233, 274, 276, 279, 291, 322, 331, 332, 353, 366, 369, 409, 420, 456, 466, 477, 479, 520, 538], "permittivity_that_each_adds": [0.3, 0.31, 5.61, 4.0, 0.01, 2.15, 0.52, 0.75, 1.46, 1.59, 0.02, 0.15, 1.66, 0.66, 0.3, 1.23, 0.83, 0.42, 0.37, 0.06, 0.18, 0.0, 0.3, 0.16, 0.03], "other_optical_frequencies_cm-1": [81, 104, 109, 112, 116, 122, 152, 153, 207, 218, 234, 241, 282, 287, 308, 322, 336, 365, 369, 408, 429, 430, 438, 441, 463, 483, 488, 493, 519, 592, 646, 654], "highest_polar_longitudinal_frequency_cm-1": 664}, "measured": ["The measured highest Raman-active phonon that isn't an LO mode is 669 cm⁻¹, at room temperature, by Raman scattering, on a single crystal (Chaix-Pluchery and Kreisel, arXiv:0904.3896, 2009).", "The measured static permittivity is 23.8, a mean over directions, at room temperature, by capacitance measurement, on a single crystal (Coh et al., arXiv:1005.2767, 2010).", "The measured static permittivity is 19.2, along a, at room temperature, by capacitance measurement, on a single crystal (Coh et al., arXiv:1005.2767, 2010). In this crystal's measurements the axes have been renamed where needed, so that a, b and c should be those of about 5.74, 7.93 and 5.48 Å. The papers and the calculated cell may name them otherwise.", "The measured static permittivity is 29.5, along b, at room temperature, by capacitance measurement, on a single crystal (Coh et al., arXiv:1005.2767, 2010). In this crystal's measurements the axes have been renamed where needed, so that a, b and c should be those of about 5.74, 7.93 and 5.48 Å. The papers and the calculated cell may name them otherwise.", "The measured static permittivity is 22.8, along c, at room temperature, by capacitance measurement, on a single crystal (Coh et al., arXiv:1005.2767, 2010). In this crystal's measurements the axes have been renamed where needed, so that a, b and c should be those of about 5.74, 7.93 and 5.48 Å. The papers and the calculated cell may name them otherwise.", "A measured frequency includes anharmonicity, which a harmonic one leaves out, and a mode that the measurement doesn't see can lie higher.", "A static permittivity can change greatly with temperature where a phonon is soft.", "Measured: highest zone-centre phonon 669 cm⁻¹ (single crystal, polarized Raman scattering at room temperature).", "Measured on GdScO3 (Pnma): refractive index 2.17 (film, ellipsometry at 400 nm).", "Measured: static permittivity 21 (orthorhombic perovskite, single crystal, 298 K).", "Measured: static permittivity 23.8 (capacitance at room temperature)."], "structure": {"cell": {"a": 5.749, "b": 7.945, "c": 5.479}, "sites": [["Gd", "4c", 0.0605, 0.25, 0.4819], ["Sc", "4a", 0, 0, 0], ["O", "4c", 0.4497, 0.25, 0.6222], ["O", "8d", 0.1955, 0.5639, 0.6931]], "relaxed_in": "r²SCAN", "starting_structure": "a measured one from the Crystallography Open Database"}, "ground_state": {"method": "r²SCAN", "program": "dft", "energy_above_hull_meV_per_atom": 0, "magnetic_order": "antiferromagnetic"}, "notes_on_the_results": {"notes": ["Perturbation theory here doesn't take r²SCAN with spin, so the crystal was relaxed again in PBEsol. These results are for that crystal, and the structure that is given is the one from which it began. The new cell is 1.7% smaller, and its gap on the k-mesh is 3.46 eV.", "Of the 23.0 that the ions add to the mean permittivity, 5.61 comes from the vibration at 121 cm⁻¹ (kinetic energy 70% O, 19% Gd and 11% Sc), 4.00 from that at 163 cm⁻¹ (57% O, 28% Gd and 15% Sc) and 2.15 from that at 190 cm⁻¹ (43% O, 32% Gd and 25% Sc). The lowest vibration that adds 0.1 or more is at 95 cm⁻¹ (82% Gd and 12% Sc), and adds 0.30. The polar vibrations' mean frequency, weighted by what each adds and taken over inverse squares, is 175 cm⁻¹.", "The lowest optical vibration's kinetic energy is 74% Gd and 19% O, and the highest one's 100% O.", "The structure's symmetry forbids piezoelectricity.", "The remaining notes are on the crystal's structure and ground state.", "Learned potentials relaxed some other structures of this formula and put them higher, and DFT didn't calculate them, so one may still be lower."]}, "run_times": {"this_property": ["PBEsol single point, 2 runs (20 atoms, spin-polarised): 16 s (36 k-points) and 2.4 min (150 k-points) on 4 vCPUs.", "PBEsol relaxation (20 atoms, 36 k-points, spin-polarised, 6 steps): 48 s on 16 vCPUs (Intel Xeon).", "PBEsol single point with band energies (20 atoms, 150 k-points, bands at 70 k-points, spin-polarised): 93 s on 16 vCPUs (AMD EPYC).", "PBEsol single point with band energies (20 atoms, 150 k-points, bands at 4 k-points, spin-polarised): 43 s on 4 vCPUs (AMD EPYC).", "PBEsol DFPT Γ-point phonons, permittivity and Born charges with their ground state (20 atoms, 36 k-points, 144-point k-mesh for the field's response in a reduced basis, spin-polarised): 5.8 min on 16 vCPUs (AMD EPYC).", "Together these used 2.4 vCPU-hours."]}}